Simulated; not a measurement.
{"formula": "SiO2", "space_group": "P3_221", "property": "a dopant's or impurity's charge states, levels and formation energy", "of": {"defect": "Ga on Si's site"}, "series": ["Guests on Si's site in SiO2 (P3_221)", "Ga on Si's site in different crystals"], "results": {"r²SCAN": {"method": {"name": "r²SCAN supercell at one k-point, searched from several starting structures in PBEsol, with more supplied afterwards, corrected for its size, and set against HSE06's band edges, with the energies of the states that are stable or nearly so from a larger supercell of 162 atoms", "program": "VASP 6.6.1 for the supercells and the alignment of the band edges, and our DFT code for the host's permittivities, gap in HSE06 and competing phases, with our own scripts for the search, the relaxations and the size correction", "known_error": "As it's run here, 23 levels of single acceptors were 0.20 eV from measured ones on average, or 48% of their mean depth, and mostly too deep. It gave no value for 1 more, which may be the harder ones. The tests of the method as it's run here weren't blind: the calculation, and our rules for which values count, were refined after results on those cases had been seen, though nothing was fitted to them. With earlier builds and no larger supercell, a blind test missed our pass mark on 15 acceptors, whose depths were 0.20 eV from measured ones on average (75% of the mean depth), and mostly too large. Localised holes have come out as much as 0.8 eV too deep, which for Zn in Ga₂O₃ was 108% of the measured depth. Formation energies were checked only for 8 interstitial 3d metals in Si, and were 0.43 eV (16%) from measured ones on average, and mostly too low.", "formation_energies": "They are VASP's, all lowered by 0.13 eV, which is our DFT code's difference from it on single points at a charge of −1, each with its own elements. That is because VASP's PAW files here are lighter."}, "values": {"host_band_gap_in_HSE06_eV": 7.79, "stable_charges": null, "transition_levels": [{"charges": "+3/+1", "above_valence_band_eV": null, "below_conduction_band_eV": null}, {"charges": "+1/0", "above_valence_band_eV": null, "below_conduction_band_eV": null}, {"charges": "0/-1", "rests_on": "the carrier's orbital in the distorted cell without it, which avoids self-interaction", "above_valence_band_eV": 2.59, "below_conduction_band_eV": 5.21, "kind": "hole localised at the defect"}], "formation_energy_with_fermi_level_at_valence_band_top_eV": {"+3": 0.75, "+1": null, "0": 2.0, "-1": 4.59, "-3": 20.5}, "formation_energy_with_fermi_level_in_mid_gap_eV": 0.69, "growth_for_these_energies": {"favours_the_defect": "most", "chemical_potentials_from_elements_at_0_K_eV": {"Ga": -3.57, "Si": -6.86}, "in_equilibrium_with": ["O₂ gas at 1000 K and 1 bar", "solid Ga₂O₃ from the Materials Project"]}, "unpaired_electrons": {"+3": 2, "0": 1, "-1": 0}, "capture_of_a_carrier": {"charge_before": 0, "captures": "electron", "zero_phonon_line_eV": 5.21, "relaxation_energy_eV": 1.44, "mean_phonon_energy_meV": 82, "huang_rhys_factor": 17.6, "classical_barrier_to_nonradiative_capture_eV": 2.47, "emission_peak_if_radiative_eV": 3.77, "emission_width_at_300_K_eV": 0.84}}, "bader_charges": {"method": "Bader's partition of r²SCAN's density in our DFT code, on VASP's structures and spins, in units of e. They are usually much smaller than formal charges.", "by_the_cell's_charge": {"+3": {"guest": 1.98, "atom_that_it_replaces": 3.37, "nearest_neighbours": [{"element": "O", "count": 4, "mean_charge": -1.53, "in_the_perfect_crystal": -1.68}]}, "−1": {"guest": 2.04, "atom_that_it_replaces": 3.37, "nearest_neighbours": [{"element": "O", "count": 4, "mean_charge": -1.55, "in_the_perfect_crystal": -1.68}]}}}, "second_code": {"method": "Our DFT code repeated the stable states in r²SCAN as single points on VASP's structures and spins, with its own PAW files and its own energies of the elements. It then searched each for a lower electronic state, with the spin free and the atoms held. The structures, the band edges, any change in a larger supercell and any hydrogen-like estimate are taken from the first calculation, so those aren't checked. For a localised carrier only the closed shell at its structure was repeated, since its energy is taken from that.", "levels_above_valence_band": {"(0/−1)": {"VASP_eV": 2.59, "dft_eV": 2.56, "difference_as_percent_of_the_gap": -0.4}}, "formation_energy_from_the_elements_in_mid_gap": {"VASP_eV": 4.11, "dft_eV": 3.98, "difference_as_percent": -3.3}, "search_by_charge": {"+3": "It found no state more than 0.05 eV lower.", "−1": "It found no state more than 0.05 eV lower."}}}, "HSE06": {"method": {"name": "HSE06 supercell at one k-point, with the atoms relaxed from where r²SCAN left them after a search in PBEsol, and also from where the other hybrid did, and from the structures that were supplied afterwards, and corrected for its size, with r²SCAN's changes of energy in a larger supercell of 162 atoms", "program": "Our DFT code, after the semilocal runs in VASP 6.6.1, with our own scripts for the search, the relaxations and the size correction", "known_error": "As it's run here, 22 levels of single acceptors were 0.12 eV from measured ones on average, or 29% of their mean depth. It gave no value for 2 more, which may be the harder ones. The tests of the method as it's run here weren't blind: the calculation, and our rules for which values count, were refined after results on those cases had been seen, though nothing was fitted to them. It usually binds a localised hole less deeply than the study in r²SCAN does."}, "values": {"host_band_gap_eV": 7.82, "stable_charges": [3, 0, -1], "transition_levels": [{"charges": "+3/0", "above_valence_band_eV": 0.93, "below_conduction_band_eV": 6.89}, {"charges": "0/-1", "above_valence_band_eV": 1.4, "below_conduction_band_eV": 6.42}], "capture_of_a_carrier": {"charge_before": 0, "captures": "electron", "zero_phonon_line_eV": 6.42, "relaxation_energy_eV": 1.57, "mean_phonon_energy_meV": 83, "huang_rhys_factor": 18.9, "classical_barrier_to_nonradiative_capture_eV": 3.76, "emission_peak_if_radiative_eV": 4.86, "emission_width_at_300_K_eV": 0.88}, "further_charges_may_be_stable": true}}, "DD-RSH-CAM": {"method": {"name": "DD-RSH-CAM supercell at one k-point, with the atoms relaxed from where r²SCAN left them after a search in PBEsol, and also from where the other hybrid did, and from the structures that were supplied afterwards, and corrected for its size, with r²SCAN's changes of energy in a larger supercell of 162 atoms", "program": "Our DFT code, after the semilocal runs in VASP 6.6.1, with our own scripts for the search, the relaxations and the size correction", "known_error": "As it's run here, 20 levels of single acceptors were 0.53 eV from measured ones on average, or 122% of their mean depth, and mostly too deep. We count that as a miss. It gave no value for 4 more, which may be the harder ones. The tests of the method as it's run here weren't blind: the calculation, and our rules for which values count, were refined after results on those cases had been seen, though nothing was fitted to them. Localised holes have come out over 1 eV too deep, which for Li in MgO is over 150% of the measured depth."}, "values": {"host_band_gap_eV": 10.96, "stable_charges": null, "transition_levels": [{"charges": "+3/0", "above_valence_band_eV": null, "below_conduction_band_eV": null}, {"charges": "0/-1", "above_valence_band_eV": null, "below_conduction_band_eV": null}, {"charges": "-1/-3", "above_valence_band_eV": null, "below_conduction_band_eV": null}]}}}, "agreement": "This defect has no settled list of stable charges in r²SCAN or DD-RSH-CAM, so the functionals aren't compared on those, or on whether it has donor or acceptor levels. The one level that can be compared is (0/−1): r²SCAN and HSE06 put it 33% and 18% of the way up their gaps, and differ by 15% of the gap. Levels that aren't settled in r²SCAN and DD-RSH-CAM are left out of this comparison, and may differ more. These results aren't independent: they share the structures that were supplied, the hybrids otherwise start from r²SCAN's structures and spins, or from each other's, and try no other charge, and r²SCAN takes HSE06's band edges.", "formation_energy_from_the_elements_in_mid_gap": {"about": "The guest comes from its element at 0 K, and any atom that it replaces returns to its own, so no compound limits their chemical potentials. The Fermi level is in the middle of HSE06's gap, and each method has its own lowest charge there. The elements have r²SCAN's structures and magnetic orders in each method, but for weak moments and moves worth under 0.05 eV, and any change that r²SCAN found in a larger supercell is added in each. Unless it's noted otherwise, the r²SCAN and rev-vdW-DF2 values are VASP's, shifted by our DFT code's difference from it on single points in r²SCAN. The HSE06 value comes from the same code and supercells as its levels, with no dispersion forces. The rev-vdW-DF2 value comes from single points in VASP on r²SCAN's structures and spins, at each charge within 0.5 eV of the lowest in r²SCAN. HSE06's and rev-vdW-DF2's formation energies haven't been checked against measurements.", "r²SCAN": {"program": "VASP, shifted towards our DFT code", "charge": -1, "energy_eV": 3.98}, "HSE06": {"program": "our DFT code", "charge": -1, "energy_eV": 3.97, "by_charge_with_fermi_level_at_valence_band_top_eV": {"+3": 3.67, "0": 6.48, "−1": 7.88}}, "rev-vdW-DF2": {"program": "VASP, shifted towards our DFT code", "charge": -1, "energy_eV": 3.7}, "agreement": {"on_the_sign": "they agree", "spread_eV": 0.28, "spread_as_percent_of_the_mean_size": 7}}, "explaining_quantities": {"about": "These are for the first supercell, and the charges that came out stable, except those whose energy is only an estimate. Each functional relaxes from the last one's structure, and stops once it's predicted to gain under 8 meV more (16 in r²SCAN, after its first step), so distances may be a few hundredths of an Å off its own minimum, or still the last one's. One k-point can split bonds that should be equal, by as much as 6% for a soft centre in a narrow gap, and so a splitting of that size doesn't show a real distortion. A guest's move off its site may be false too. Orbitals are Kohn–Sham ones at the supercell's one k-point, which misses the band edges, and count from that functional's own valence-band top with no correction for the cell's charge, so they aren't transition levels. The nearest atoms needn't all be bonded.", "host_band_edges_on_r²SCAN's_structure_with_the_mean_potentials_aligned": {"r²SCAN": {"valence_band_top_eV": 0.0, "conduction_band_bottom_eV": 6.6}, "HSE06": {"valence_band_top_eV": -0.89, "conduction_band_bottom_eV": 6.9}}, "host_static_permittivity_in_r²SCAN_principal_values": [4.4, 4.4, 4.6], "r²SCAN": {"moments_and_shares": "within VASP's atomic spheres", "nearest_atoms_of_the_replaced_atom_Å": {"O": [1.61, 1.61, 1.62, 1.62]}, "by_charge": {"+3": {"is_settled": false, "no_atom_moved_in_this_functional": true, "nearest_atoms_Å": {"O": [1.76, 1.76, 2.06, 2.06]}, "guest_off_its_site_Å": 2.07, "largest_move_of_a_host_atom_Å": 1.38, "the_cell's_moment_μB": 2, "moment_on_the_guest_μB": 0.0, "highest_filled_orbital": {"eV": 1.77, "percent_on_the_guest": 0}, "lowest_empty_orbital": {"eV": 5.05, "percent_on_the_guest": 0}}, "0": {"is_settled": false, "nearest_atoms_Å": {"O": [1.77, 1.77, 1.78, 1.98]}, "guest_off_its_site_Å": 0.28, "largest_move_of_a_host_atom_Å": 0.36, "percent_of_the_trapped_carrier_on_the_guest": 1}, "-1": {"is_settled": false, "nearest_atoms_Å": {"O": [1.81, 1.81, 1.81, 1.82]}, "guest_off_its_site_Å": 0.11, "largest_move_of_a_host_atom_Å": 0.32, "the_cell's_moment_μB": 0, "highest_filled_orbital": {"eV": 0.68, "percent_on_the_guest": 0}, "lowest_empty_orbital": {"eV": 7.14, "percent_on_the_guest": 5}}}}, "HSE06": {"moments_and_shares": "Hirshfeld's and Voronoi's, in our DFT code", "nearest_atoms_of_the_replaced_atom_Å": {"O": [1.61, 1.61, 1.61, 1.61]}, "by_charge": {"+3": {"nearest_atoms_Å": {"O": [1.74, 1.74, 2.05, 2.05]}, "guest_off_its_site_Å": 2.07, "largest_move_of_a_host_atom_Å": 1.39, "the_cell's_moment_μB": 2, "moment_on_the_guest_μB": 0.0, "highest_filled_orbital": {"eV": 1.8, "percent_on_the_guest": 0}, "lowest_empty_orbital": {"eV": 6.97, "percent_on_the_guest": 0}}, "0": {"nearest_atoms_Å": {"O": [1.76, 1.76, 1.78, 1.99]}, "guest_off_its_site_Å": 0.29, "largest_move_of_a_host_atom_Å": 0.36, "the_cell's_moment_μB": 1, "moment_on_the_guest_μB": 0.01, "highest_filled_orbital": {"eV": 0.21, "percent_on_the_guest": 1}, "lowest_empty_orbital": {"eV": 1.86, "percent_on_the_guest": 1}}, "-1": {"nearest_atoms_Å": {"O": [1.8, 1.8, 1.81, 1.81]}, "guest_off_its_site_Å": 0.1, "largest_move_of_a_host_atom_Å": 0.31, "the_cell's_moment_μB": 0, "highest_filled_orbital": {"eV": 0.63, "percent_on_the_guest": 1}, "lowest_empty_orbital": {"eV": 8.36, "percent_on_the_guest": 2}}}}, "DD-RSH-CAM": {"moments_and_shares": "Hirshfeld's and Voronoi's, in our DFT code", "nearest_atoms_of_the_replaced_atom_Å": {"O": [1.59, 1.59, 1.59, 1.59]}, "by_charge": {"+3": {"is_settled": false, "nearest_atoms_Å": {"O": [1.73, 1.73, 2.01, 2.01]}, "guest_off_its_site_Å": 2.11, "largest_move_of_a_host_atom_Å": 1.44, "the_cell's_moment_μB": 2, "moment_on_the_guest_μB": 0.0, "highest_filled_orbital": {"eV": 1.32, "percent_on_the_guest": 0}, "lowest_empty_orbital": {"eV": 11.06, "percent_on_the_guest": 19}}, "0": {"is_settled": false, "nearest_atoms_Å": {"O": [1.74, 1.74, 1.75, 2.01]}, "guest_off_its_site_Å": 0.31, "largest_move_of_a_host_atom_Å": 0.37, "the_cell's_moment_μB": 1, "moment_on_the_guest_μB": 0.01, "highest_filled_orbital": {"eV": 0.2, "percent_on_the_guest": 1}, "lowest_empty_orbital": {"eV": 6.32, "percent_on_the_guest": 1}}, "-1": {"is_settled": false, "nearest_atoms_Å": {"O": [1.78, 1.78, 1.79, 1.79]}, "guest_off_its_site_Å": 0.1, "largest_move_of_a_host_atom_Å": 0.32, "the_cell's_moment_μB": 0, "highest_filled_orbital": {"eV": 0.7, "percent_on_the_guest": 1}, "lowest_empty_orbital": {"eV": 11.53, "percent_on_the_guest": 1}}, "-3": {"is_settled": false, "nearest_atoms_Å": {"O": [1.85, 1.85, 1.86], "Si": [2.41]}, "guest_off_its_site_Å": 0.29, "largest_move_of_a_host_atom_Å": 1.77, "the_cell's_moment_μB": 0, "highest_filled_orbital": {"eV": 4.24, "percent_on_the_guest": 28}, "lowest_empty_orbital": {"eV": 11.51, "percent_on_the_guest": 1}}}}}, "structure": {"host": {"relaxed_in": "r²SCAN", "relaxed_by": "our DFT code", "cell": {"a": 4.92, "c": 5.416}, "sites": [["Si", "3a", 0.4689, 0, "2/3"], ["O", "6c", 0.1439, 0.7308, 0.5489]], "starting_structure": "a measured one from the Crystallography Open Database"}, "defect_in_r²SCAN": {"supercell_vectors_Å": [[-4.92, -8.521, 0.0], [-9.839, 0.0, 0.0], [0.0, 0.0, -10.832]], "the_16_nearest_atoms_from_the_guest_by_charge_Å": {"+3, not settled": [["O", -0.96, -0.58, 1.35], ["O", -0.97, 0.57, -1.35], ["O", 1.67, -1.01, -0.66], ["O", 1.66, 1.01, 0.66], ["Si", 2.82, 0.0, 0.0], ["Si", -0.64, 2.03, -1.92], ["Si", -0.63, -2.04, 1.92], ["O", -0.53, 3.07, -0.68], ["O", -0.53, -3.09, 0.69], ["O", 0.82, 1.88, -2.61], ["O", 0.84, -1.89, 2.6], ["O", -3.35, 0.42, 0.29], ["Si", 1.79, -2.25, -1.81], ["Si", 1.79, 2.26, 1.81], ["O", 0.82, -1.78, -2.99], ["O", 0.83, 1.79, 3.0]], "0, not settled": [["O", -0.94, -1.26, -0.8], ["O", -0.91, 1.47, 0.4], ["O", 1.28, -0.43, 1.17], ["O", 1.21, 0.59, -1.45], ["Si", 1.73, -1.88, 1.68], ["Si", -0.82, 2.44, 1.66], ["Si", -0.81, -2.32, -1.98], ["O", -1.72, -1.74, 2.24], ["Si", 1.75, 2.09, -2.0], ["O", 1.73, -2.94, 0.44], ["O", 0.68, 2.58, 2.27], ["O", -1.77, 1.83, -2.56], ["O", 1.76, 3.07, -0.74], ["O", 0.68, -2.48, -2.57], ["O", 0.74, -2.45, 2.84], ["O", -1.75, 1.89, 2.87]], "-1, not settled": [["O", -1.04, 1.36, 0.56], ["O", -1.04, -1.36, -0.56], ["O", 1.06, -0.49, 1.39], ["O", 1.06, 0.49, -1.39], ["Si", 1.57, 1.92, -1.85], ["Si", 1.57, -1.92, 1.84], ["Si", -0.94, 2.36, 1.78], ["Si", -0.94, -2.36, -1.79], ["O", 1.61, 2.98, -0.61], ["O", 1.6, -2.99, 0.61], ["O", 0.55, 2.52, 2.41], ["O", 0.55, -2.52, -2.42], ["O", -1.85, -1.82, 2.41], ["O", -1.85, 1.82, -2.41], ["O", 0.62, -2.54, 3.01], ["O", 0.62, 2.54, -3.02]]}}}, "notes": {"on all the methods": ["Charges from +3 to −3 were calculated, in a supercell of 72 atoms whose images lie 9.8 Å apart. There, at one mean-value k-point, away from Γ, VASP relaxed 59 defect structures with PBEsol, and then, with r²SCAN, the best at each charge that the defect held. A relaxation stops, often at its first step in the second functional, once it is predicted to gain under 4 meV more in the first or 8 meV in the second (16 after its first step), and that gain is counted. One that runs out of steps may have up to 50 meV left. The size correction (after Kumagai and Oba) uses a static permittivity of 4.4 to 4.6 by axis. Of the structures in PBEsol, 24 began from random distortions, at charges of −1 and −3, and six of these came to no usable end. Where PBEsol left other forms near the best there, the lowest few were relaxed in r²SCAN too. Last, one in PBEsol began from the best structure of a nearby charge. That stage found no clearly lower state that is counted. After all that, two more structures were supplied, since other runs of ours suggested a lower state or a further stable charge. At +3 and +2 there were two that we had reached by relaxations, at this charge or others, from a structure that our searches by DFT had found for another guest in this crystal. Each was relaxed in r²SCAN in the first supercell and, if it was sound there, in the larger one, which decides. That lowered r²SCAN's own state by 5.39 eV at +3 and 1.00 eV at +2.", "At a charge of +3 it has moved so far that it is really an interstitial beside a vacancy.", "At a charge of +3 and +2 the larger supercell changed the energy by far more than is usual, so the two cells may have relaxed to different structures, and the energies and levels there are less sure.", "Only the nearest neighbours are listed, so longer bonds may be left out.", "Every value leaves out spin–orbit coupling, which in r²SCAN hardly changes the host's gap.", "The host was relaxed with its symmetry kept. On a coarser k-mesh that both codes took, VASP's gap with the supercell's PAW files differs from our DFT code's in HSE06 by −0.005 eV (−0.1%), and in DD-RSH-CAM by −0.001 eV (+0.0%).", "DD-RSH-CAM's share of exact exchange comes from the electronic permittivity in r²SCAN, and wasn't made self-consistent. Fitted to the screening in the random-phase approximation on r²SCAN's bands, its inverse range is 1.42 Å⁻¹.", "The search can still miss a lower structure. In 91 settled defects of a random sample, twelve further random starting structures at each charge that they held lowered the least energy at some Fermi level by over 0.1 eV in 11, in r²SCAN's first supercell. The median of those falls was 0.4 eV (17% of the gap), and the largest 1.9 eV. Counting unstable charges too, 27 of 424 states fell by over 0.1 eV. This record's values include no such further random structures.", "To scale any error here, 0.1 eV is 1.3% of this crystal's gap in HSE06. The tests and other runs of ours that the methods' notes cite mostly used earlier builds of the programs."], "on r²SCAN": ["Aligned by the mean electrostatic potential, HSE06's valence-band top lies 0.89 eV below r²SCAN's, and its conduction-band bottom 0.30 eV above r²SCAN's, whose gap is 6.60 eV with the supercell's settings. Unless it is said below, a deep level stays put while those edges move, so its depth changes by that edge's shift.", "With r²SCAN, VASP also relaxed the states that are stable or nearly so in a larger supercell, of 162 atoms whose images lie 13.8 Å apart, and corrected them likewise. That changed their energies by +0.97 eV at +3, +0.82 eV at +2, −0.04 eV at 0 with the hole trapped and −0.01 eV at −1. The results include those changes, while the structures and the relaxation that follows a capture are the first cell's. Any other charge takes the change of the nearest one that was repeated without a trapped carrier. Counting from the valence-band top, the first cell alone gave (+3/0) unsettled at 0.76 eV; (0/−1) at 2.55 eV.", "The level (+1/0) isn't given: a further electron may well be held like the one before it, but this method can't show how deeply. At the level (0/−1) the hole is localised on a single O (one with 1 Ga and 1 Si neighbours). Its energy is taken from the orbital that it empties, in the distorted cell with that orbital filled, since r²SCAN would spread it out, and moves with the valence-band top from r²SCAN to HSE06.", "At a charge of −1, it has 4 O at 1.81 Å, where Si had 4 O at 1.61 Å. At a charge of +3, with two unpaired electrons and 100% of the atoms' spin on two O, it has 4 O at 1.76 to 2.06 Å, where Si had 4 O at 1.61 Å (of which 2 O are now 3.39 to 3.70 Å away), and lies 2.1 Å off the site, and 2 Si atoms have moved 1.4 Å away from the defect's site, and two O have formed a bond of 1.22 Å. At a charge of 0 the defect has the localised hole. 85% of its orbital is on one O, with 6% on another O nearby. The first O's bond to Si, of 1.58 Å, lengthens by 0.10 Å, and its bond to Ga, of 1.82 Å, lengthens by 0.17 Å.", "At a charge of −3 it or the atoms near it can rearrange, but the best such structure that was found misses being stable by 0.33 eV where it comes nearest: it has 3 O at 1.89 Å, where Si had 4 O at 1.61 Å (of which 1 O is now 2.67 Å away), and lies 0.3 Å off the site, and one O atom has moved 1.6 Å away from the defect's site.", "At a charge of 0 the defect can capture an electron from the conduction-band bottom, which frees 5.21 eV. The atoms then move, by 2.3 amu^½ Å in mass-weighted distance, and give 1.44 eV to phonons, so the emission peaks at 3.77 eV. Of that relaxation, 0.38 eV is the correction for the cell's size, mostly for the ions' polarisation beyond it. The motion and its forces are only those within the cell. By the forces that set off that motion, the phonons' mean energy is 82 meV, and so the Huang–Rhys factor is 18. That makes the band 0.81 eV wide at half its height in the cold, and 0.84 eV at 300 K. The two states' parabolas cross 2.5 eV up, which is the classical barrier to capture without light. Any error in HSE06's gap passes into these energies. Stiff modes rule the phonons' mean energy, so the Huang–Rhys factor is a lower bound. In our tests of an earlier version of this method in GaN, emission peaks were 0.15 to 0.9 eV too low, or 4 to 26% of its gap.", "These further numbers aren't settled. A state at a charge of +1 isn't counted, since this method can't put a further, loosely held hole on the same footing as the trapped first one. If it is counted, then by r²SCAN's own states, at +3, +2, +1, 0, −1 and −3, without the trapped one, the metastable (+2/+1) lies 0.26 eV above the valence-band top, and (+3/0) lies 0.71 eV above the valence-band top. A carrier in a wide orbital is counted from its band edge there, and moves with it from r²SCAN to HSE06. The energy of so spread a hole depends on the cell. At its one k-point, the perfect crystal's highest filled level lies 0.04 eV below the valence-band top.", "There is only a bound on the energy at a charge of +1, so the levels on either side aren't settled. By this method a hole also traps itself in the perfect crystal, by 0.68 eV, so no more than the rest of its depth binds it to the defect.", "These numbers aren't settled, and are only for information. The charges that came out stable are +3, 0 and −1. With the Fermi level at the valence-band top, the formation energy came out at 10.34 eV or less at a charge of +1. A bound isn't a run's energy, but that of the next charge with a weakly bound carrier added. Counted from the valence-band top, the runs put the level (+3/0) at 0.42 eV.", "With the Fermi level at the valence-band top, the formation energy is 2.80 eV at a charge of +2. By these runs that charge is never stable.", "O₂ is taken as no richer than at 1000 K and 1 bar, and all else is at 0 K. With the Fermi level less than 3.21 eV below the conduction-band bottom its energy is below zero, so it would form until it had pushed the Fermi level back.", "The size correction reaches 3.1 eV in the first supercell, so the energy at a charge of +3 and −3 is less sure. HSE06 often makes so wide a gap too narrow, by a few tenths of an eV or, in the widest, by over 2 eV, so levels may lie further from one edge or both than is given, and one just inside the true gap may be missed. The edges' error also passes into the formation energies of charged states, and of those with a shallow or localised carrier.", "At a charge of +3, some of the holes are in a bond between the host's own O atoms. In r²SCAN the lowest such bond that we found in the perfect crystal, calculated likewise, has its own level (+2/0) 1.00 eV below the valence-band top.", "The chemical potentials rest on energies at 0 K in r²SCAN, by our DFT code, of the elements, the host and any competing phases, each relaxed within its symmetry and searched for lower magnetic states in small cells. Those phases were picked from lists of known and predicted crystals by earlier calculations and learned potentials' estimates, so one may have been missed. Unmeasured cells that seem to be only the host with a little of the guest weren't counted.", "Between the charges +3 and −1 this Ga's Bader charge changes by only 0.06 e, so the carriers that make that difference probably lie mostly on the host's atoms."], "on HSE06": ["Our DFT code then relaxed the perfect cell and eleven of the defect's structures in HSE06, on the same lattice. The perfect cell's atoms moved by up to 0.01 Å, which gained 0.03 eV, and the defect's structures were given the same moves beforehand. The valence-band top and the gap of 7.82 eV are HSE06's by our DFT code for the crystal's own cell, whose atoms were relaxed likewise, but on a k-mesh and with its symmetry kept. That widened the gap by 0.03 eV.", "At each structure's end our DFT code searched for a lower electronic state, with the net spin free. The atoms were held in that search, so it can miss a state that is lower only once they have moved. For the states that count it found none more than 0.03 eV lower.", "At a charge of +3 the defect was also relaxed from the structure and spin that it has in DD-RSH-CAM, which gave no clearly lower state that it holds tightly. At a charge of −3 the defect was also relaxed from the structure and spin that it has in DD-RSH-CAM, which gave the state that counts, whose gain on relaxing is from there. Last, this hybrid relaxed the defect straight from each supplied structure. At +3 and +2 that gave the state that counts, whose gain on relaxing is from there.", "With r²SCAN, VASP also relaxed the states that are stable or nearly so in a larger supercell, of 162 atoms whose images lie 13.8 Å apart, and corrected them likewise. That changed their energies by +0.97 eV at +3, +0.82 eV at +2, −0.04 eV at 0 and −0.01 eV at −1. HSE06 wasn't run in that cell, and its energies at those charges are given the same changes. Any other charge takes the change of the nearest one that was repeated without a trapped carrier. Where its own hole is spread and not trapped, that state takes the change of the one without it.", "As the Fermi level rises through the gap, the defect's charge goes from +3 to 0, then −1. (+3/0) lies 0.93 eV above the valence-band top and 6.89 eV below the conduction-band bottom. It takes more than one electron at once (negative U), and there the charge +2 lies 1.23 eV higher and +1 lies 0.75 eV higher. (0/−1) lies 1.40 eV above the valence-band top and 6.42 eV below the conduction-band bottom.", "Counting from the valence-band top, the study from r²SCAN's energies, in HSE06's gap of 7.79 eV on r²SCAN's structure, has (+3/0) unsettled at 0.42 eV; (0/−1) at 2.59 eV. That study's energy at a charge of 0 isn't plain r²SCAN's, whose self-interaction tends to spread a carrier. The trapped hole's energy is taken from its orbital, as calculated in the same structure without that carrier.", "At a charge of −1, it has 4 O at 1.81 Å, where Si had 4 O at 1.61 Å. At a charge of 0, with one unpaired electron and 80% of the atoms' spin on one O, it has 4 O at 1.76 to 1.99 Å, where Si had 4 O at 1.61 Å, and lies 0.3 Å off the site. At a charge of +3, with two unpaired electrons and 98% of the atoms' spin on two O, it has 4 O at 1.74 to 2.05 Å, where Si had 4 O at 1.61 Å (of which 2 O are now 3.39 to 3.66 Å away), and lies 2.1 Å off the site, and 2 Si atoms have moved 1.4 Å away from the defect's site, and two O have formed a bond of 1.19 Å.", "At a charge of −3 it can rearrange, but the best such structure that was found misses being stable by 0.26 eV where it comes nearest: it has 3 O at 1.88 Å, where Si had 4 O at 1.61 Å (of which 1 O is now 2.75 Å away), and lies 0.3 Å off the site, and one O atom has moved 1.7 Å away from the defect's site.", "The defect's own relaxation in HSE06 gained 0.06 eV at +3, 0.05 eV at +2, 0.41 eV at +1, 0.01 eV at 0, 0.01 eV at −1 and 0.41 eV at −3. With self-interaction taken out, the study in r²SCAN traps a hole 2.59 eV from the valence-band top, at a charge of 0. Methods can differ by half an eV or more on such a carrier, even on one structure.", "At a charge of 0 the defect can capture an electron from the conduction-band bottom, which frees 6.42 eV. The atoms then move, by 2.4 amu^½ Å in mass-weighted distance, and give 1.57 eV to phonons, so the emission peaks at 4.86 eV. Of that relaxation, 0.40 eV is the correction for the cell's size, mostly for the ions' polarisation beyond it. The motion and its forces are only those within the cell. By the forces that set off that motion, the phonons' mean energy is 83 meV, and so the Huang–Rhys factor is 19. That makes the band 0.85 eV wide at half its height in the cold, and 0.88 eV at 300 K. The two states' parabolas cross 3.8 eV up, which is the classical barrier to capture without light. Any error in HSE06's gap passes into these energies. Stiff modes rule the phonons' mean energy, so the Huang–Rhys factor is a lower bound. This hybrid's light, as it's calculated here, wasn't checked against measurement.", "In the study in r²SCAN, the last hole at a charge of +3 is bound hardly more deeply, if at all, than one that traps itself in the perfect crystal, which gains 0.68 eV with its self-interaction avoided. So it may belong or pass to the host, and that charge may not be stable. HSE06 often makes so wide a gap too narrow, by a few tenths of an eV or, in the widest, by over 2 eV, so levels may lie further from one edge or both than is given, and one just inside the true gap may be missed.", "The search didn't go past a charge of +3, at which two O are bonded to each other. Such a state can often take a further hole, so a higher charge may be stable.", "The search can miss holes that are trapped on separate anions, and the hybrid was given a further start for them only where its notes say so, on one choice of atoms. So a state with several holes may lie lower than any here, by some tenths of an eV or more, which would move or add levels on the valence band's side.", "At a charge of +3, some of the holes are in a bond between the host's own O atoms. In HSE06 the lowest such bond that we found in the perfect crystal, calculated likewise, has its own level (+2/0) 0.93 eV below the valence-band top. To move two of the defect's holes into one far away would cost 4.47 eV at +3."], "on DD-RSH-CAM": ["Our DFT code then relaxed the perfect cell and ten of the defect's structures in DD-RSH-CAM, on the same lattice. The perfect cell's atoms moved by up to 0.10 Å, which gained 1.05 eV, and the defect's structures were given the same moves beforehand. The valence-band top and the gap of 10.96 eV are DD-RSH-CAM's by our DFT code for the crystal's own cell, whose atoms were relaxed likewise, but on a k-mesh and with its symmetry kept. That widened the gap by 0.13 eV. DD-RSH-CAM's share of exact exchange falls from 100% at short range to 42% at long range, which is the inverse of the crystal's electronic permittivity, and is half way between at 0.3 Å.", "At each structure's end our DFT code searched for a lower electronic state, with the net spin free. The atoms were held in that search, so it can miss a state that is lower only once they have moved. For the states that count it found none more than 0.03 eV lower.", "At a charge of −3 the defect was also relaxed from the structure and spin that it has in HSE06, which gave no clearly lower state that it holds tightly. Last, this hybrid relaxed the defect straight from each supplied structure. At +3 and +2 that gave the state that counts, whose gain on relaxing is from there.", "With r²SCAN, VASP also relaxed the states that are stable or nearly so in a larger supercell, of 162 atoms whose images lie 13.8 Å apart, and corrected them likewise. That changed their energies by +0.97 eV at +3, +0.82 eV at +2, −0.04 eV at 0 and −0.01 eV at −1. DD-RSH-CAM wasn't run in that cell, and its energies at those charges are given the same changes. Any other charge takes the change of the nearest one that was repeated without a trapped carrier. Where its own hole is spread and not trapped, that state takes the change of the one without it.", "As the Fermi level rises through the gap, the defect's charge seems to go from +3 to 0, then −1, then −3. (+3/0) isn't settled, and came out 2.89 eV above the valence-band top and 8.08 eV below the conduction-band bottom. It takes more than one electron at once (negative U), and there the charge +2 lies 1.51 eV higher and +1 lies 0.61 eV higher. (0/−1) isn't settled, and came out 3.66 eV above the valence-band top and 7.30 eV below the conduction-band bottom. (−1/−3) isn't settled: at a charge of −2, its hole might trap itself in so polar a crystal, and no distortion that would trap it was calculated. Whatever that state's energy, the charges −1 and −3 cross 10.34 eV above the valence-band top and 0.62 eV below the conduction-band bottom. The charge of −1 may not be stable at all, since the state at a charge of −2 may lie lower.", "Counting from the valence-band top, the study from r²SCAN's energies, in HSE06's gap of 7.8 eV, has (+3/0) unsettled at 0.42 eV; (0/−1) at 2.59 eV. That puts (0/−1) 5.21 eV below HSE06's conduction-band bottom. That study's energy at a charge of 0 isn't plain r²SCAN's, whose self-interaction tends to spread a carrier. The trapped hole's energy is taken from its orbital, as calculated in the same structure without that carrier.", "At a charge of −1, it has 4 O at 1.79 Å, where Si had 4 O at 1.59 Å. At a charge of 0, with one unpaired electron and 89% of the atoms' spin on one O, it has 4 O at 1.74 to 2.01 Å, where Si had 4 O at 1.59 Å, and lies 0.3 Å off the site. At a charge of −3, it has 3 O at 1.85 Å, where Si had 4 O at 1.59 Å (of which 1 O is now 2.77 Å away), and lies 0.3 Å off the site, and one O atom has moved 1.8 Å away from the defect's site. At a charge of +3, with two unpaired electrons and 99% of the atoms' spin on two O, it has 4 O at 1.73 to 2.01 Å, where Si had 4 O at 1.59 Å (of which 2 O are now 3.44 to 3.70 Å away), and lies 2.1 Å off the site, and 2 Si atoms have moved 1.4 Å away from the defect's site, and two O have formed a bond of 1.16 Å.", "The defect's own relaxation in DD-RSH-CAM gained 0.66 eV at +3, 0.57 eV at +2, 1.51 eV at +1, 0.07 eV at 0, 0.02 eV at −1 and 0.42 eV at −3. With self-interaction taken out, the study in r²SCAN traps a hole 2.59 eV from the valence-band top, at a charge of 0. Methods can differ by half an eV or more on such a carrier, even on one structure.", "The following capture's numbers are only for information, and aren't settled, since its level isn't. At a charge of 0 the defect can capture an electron from the conduction-band bottom, which frees 7.30 eV. The atoms then move, by 2.5 amu^½ Å in mass-weighted distance, and give 1.90 eV to phonons, so the emission peaks at 5.40 eV. Of that relaxation, 0.40 eV is the correction for the cell's size, mostly for the ions' polarisation beyond it. The motion and its forces are only those within the cell. By the forces that set off that motion, the phonons' mean energy is 84 meV, and so the Huang–Rhys factor is 23. That makes the band 0.94 eV wide at half its height in the cold, and 0.98 eV at 300 K. The two states' parabolas cross 3.8 eV up, which is the classical barrier to capture without light. Any error in DD-RSH-CAM's gap passes into these energies.", "In our tests on oxides of Zn, Cd or main-group metals, DD-RSH-CAM's gap was usually wider than the measured one, in nine of them by 0.7 eV on average. So this gap may be too wide, and levels may lie nearer one edge or both than is given.", "The search can miss holes that are trapped on separate anions, and the hybrid was given a further start for them only where its notes say so, on one choice of atoms. So a state with several holes may lie lower than any here, by some tenths of an eV or more, which would move or add levels on the valence band's side.", "At a charge of +3, some of the holes are in a bond between the host's own O atoms. We have no sound result for such a bond in the perfect crystal, which may form it as readily, so a level at which it forms may be the host's rather than the guest's."]}, "run_times": ["HSE06 single point, with a search for lower states, in our DFT code (72 atoms): 12 s on one H200.", "HSE06 relaxation, with a search for lower states, in our DFT code, 7 runs (72 atoms): 12 to 51 s each on one H200.", "HSE06 band edges of the host in our DFT code (9 atoms): 10 s on 16 vCPUs (AMD EPYC).", "HSE06 relaxation of the host's own cell in our DFT code (9 atoms): 19 s on 8 vCPUs (AMD EPYC).", "HSE06 band edges of the host in our DFT code (9 atoms): 29 s on 8 vCPUs (Intel Xeon).", "HSE06 relaxation, with a search for lower states, in our DFT code, 6 runs (72 atoms): 12 to 58 s each on one H100.", "DD-RSH-CAM single point, with a search for lower states, in our DFT code (72 atoms): 22 s on one H200.", "DD-RSH-CAM relaxation, with a search for lower states, in our DFT code, 8 runs (72 atoms): 17 to 113 s each on one H200.", "DD-RSH-CAM band edges of the host in our DFT code (9 atoms): 22 s on 16 vCPUs (AMD EPYC).", "DD-RSH-CAM relaxation of the host's own cell in our DFT code (9 atoms): 56 s on 8 vCPUs (AMD EPYC).", "DD-RSH-CAM band edges of the host in our DFT code (9 atoms): 30 s on 8 vCPUs (AMD EPYC).", "DD-RSH-CAM relaxation, with a search for lower states, in our DFT code, 5 runs (72 atoms): 32 to 49 s each on one H100.", "HSE06 single point, with a search for lower states, in our DFT code (72 atoms): 11 s on one H100.", "DD-RSH-CAM single point, with a search for lower states, in our DFT code (72 atoms): 11 s on one H100.", "HSE06 single point of a reference in our DFT code, 2 runs (2 to 4 atoms): 11 to 37 s each on 8 vCPUs (AMD EPYC).", "r²SCAN single point, with a search for lower states, in our DFT code, 4 runs (72 atoms): 33 to 60 s each on 8 vCPUs (AMD EPYC, Intel Xeon).", "r²SCAN single point of a reference in our DFT code, 2 runs (2 to 4 atoms): 3 to 4 s each on 8 vCPUs (AMD EPYC)."]}